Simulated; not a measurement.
{"title": "The residual resistivity of amorphous Ru30W45C25", "composition, at.%": {"Ru": 30.0, "W": 45.0, "C": 25.0}, "series": ["The residual resistivity of amorphous Ru–W–C with Ru:W about 2:3", "The residual resistivity of amorphous Ru–W–C with about 25 at.% C"], "method": "The Kubo–Greenwood formula, summed by our own script on the levels and velocities of plane-wave PAW DFT in VASP 6.6.1, in r²SCAN, PBEsol and LDA, all on structures that PBEsol relaxed at 520 eV on 2×2×2 k-points. Each method has one self-consistent run on each cell, on 8 other inequivalent k-points, at 400 eV, with a Gaussian smearing of 0.1 eV and the PBE PAW datasets C, Ru and W. The runs have no spin, and no moments were tried. A periodic cell conducts perfectly by itself, so each one's conductivity, as a mean over directions, was summed with an added scattering rate η of 0.1 to 0.5 eV (a Lorentzian's half width), and fitted to 1/(ρ + aη) + cη. The result is the cells' mean ρ, and the extrapolation is our own. The atoms are at rest, so it leaves out phonons, as well as grain boundaries, surfaces, spin–orbit coupling and localisation beyond the cell.", "structures found by": "Three glasses of 140 atoms in a cube were quenched on the learned potential PET-MAD-XS, which has no spin, with every mass set to 40 u. Each random packing was held at 4200 K for 4 ps, cooled to 1260 K at a fixed volume, in 20 ps, and then further at zero pressure. The learned potential PET-MAD relaxed its atoms, and PBEsol then relaxed those and its volume. That is a far faster quench than any real one, and a deposited film may be less dense, differently ordered, partly crystalline or of several phases.", "our tests": "We haven't tested the size of the glass's cell, or the speed of its quench.", "lab check": "This method missed its lab check on glasses. r²SCAN (or PBEsol, for one with moments) was off by a factor of 1.5 on average, where our limit for passing is 1.35, against the measured resistivities of 14 amorphous alloys of transition metals with Si, Al or N. It was too low for 12 of them, and sevenfold too low for the richest in Si. It also put two of Ti with Si in the wrong order, among three pairs that differ only in composition. All were of two elements, only one had N, and none had Cu, Ru, Rh, Ir, B, C, O or two transition metals.", "results": {"r²SCAN": {"the residual resistivity, in µΩ·cm": 158, "the same from each cell alone, µΩ·cm": [157, 170, 146], "the same from η of 0.2 to 0.6 eV, µΩ·cm": 155, "states at the Fermi level, per eV and atom": 0.55}, "PBEsol": {"the residual resistivity, in µΩ·cm": 151, "the same from each cell alone, µΩ·cm": [150, 163, 140], "the same from η of 0.2 to 0.6 eV, µΩ·cm": 148, "states at the Fermi level, per eV and atom": 0.59}, "LDA": {"the residual resistivity, in µΩ·cm": 149, "the same from each cell alone, µΩ·cm": [147, 161, 139], "the same from η of 0.2 to 0.6 eV, µΩ·cm": 147, "states at the Fermi level, per eV and atom": 0.6}}, "the methods' range, as % of their mean": 6, "each element's rough share of the states at the Fermi level within the atoms' spheres, in r²SCAN, %": {"Ru": 46, "W": 51, "C": 3}, "the relaxed cells, in PBEsol": {"density, g/cm³": 15.1, "shortest and typical distance from an atom of the first element to the nearest of the second, Å": {"C–C": [2.39, 2.98], "C–Ru": [1.93, 2.07], "C–W": [1.99, 2.08], "Ru–Ru": [2.49, 2.65], "Ru–W": [2.43, 2.57], "W–W": [2.55, 2.72]}}, "the first cell": {"vectors, Å": [[12.162, 0.0, 0.0], [0.0, 12.162, 0.0], [0.0, 0.0, 12.162]], "atoms, Å": [["C", 1.79, 7.65, 5.56], ["C", 10.53, 6.17, 11.97], ["C", 7.79, 10.31, 9.34], ["C", 3.84, 11.84, 5.27], ["C", 6.93, 4.22, 10.97], ["C", 6.87, 0.01, 11.63], ["C", 3.68, 2.72, 4.92], ["C", 1.22, 8.65, 11.31], ["C", 9.68, 4.47, 1.99], ["C", 5.47, 2.39, 1.0], ["C", 1.41, 5.42, 8.98], ["C", 0.9, 3.53, 2.0], ["C", 1.35, 8.23, 2.34], ["C", 5.86, 5.39, 2.62], ["C", 3.75, 11.42, 1.75], ["C", 4.08, 7.6, 7.38], ["C", 5.88, 1.36, 7.98], ["C", 11.49, 10.96, 1.52], ["C", 10.15, 5.66, 8.9], ["C", 4.21, 9.17, 9.76], ["C", 3.71, 3.81, 10.31], ["C", 10.59, 6.74, 4.84], ["C", 7.73, 7.62, 10.31], ["C", 1.43, 3.07, 7.07], ["C", 7.92, 7.14, 6.4], ["C", 1.24, 0.78, 4.42], ["C", 3.55, 0.8, 11.05], ["C", 11.09, 0.47, 6.38], ["C", 0.14, 2.84, 10.78], ["C", 10.73, 1.01, 3.22], ["C", 3.91, 5.67, 4.89], ["C", 7.54, 11.06, 5.84], ["C", 4.14, 7.76, 3.32], ["C", 7.01, 1.34, 4.29], ["C", 10.42, 11.89, 10.01], ["Ru", 4.57, 5.59, 6.85], ["Ru", 5.79, 8.95, 0.77], ["Ru", 8.83, 12.13, 8.63], ["Ru", 1.04, 2.09, 0.54], ["Ru", 1.91, 7.01, 10.17], ["Ru", 5.45, 10.5, 5.33], ["Ru", 0.68, 8.88, 6.9], ["Ru", 6.81, 10.43, 7.57], ["Ru", 1.22, 10.66, 10.54], ["Ru", 0.38, 1.28, 7.54], ["Ru", 9.79, 10.41, 0.53], ["Ru", 9.62, 1.7, 6.72], ["Ru", 10.24, 8.89, 7.6], ["Ru", 0.76, 4.41, 3.82], ["Ru", 6.06, 7.92, 6.52], ["Ru", 9.65, 11.11, 6.26], ["Ru", 2.25, 6.65, 7.44], ["Ru", 11.51, 7.94, 12.07], ["Ru", 8.79, 3.14, 10.59], ["Ru", 10.73, 2.3, 12.03], ["Ru", 9.8, 6.64, 1.79], ["Ru", 0.42, 3.55, 8.79], ["Ru", 6.85, 1.38, 2.23], ["Ru", 5.45, 10.89, 2.67], ["Ru", 3.91, 5.57, 11.45], ["Ru", 5.96, 4.36, 0.79], ["Ru", 6.65, 3.28, 5.0], ["Ru", 12.06, 6.89, 3.22], ["Ru", 6.24, 6.7, 11.41], ["Ru", 8.74, 9.02, 2.89], ["Ru", 9.38, 0.59, 1.73], ["Ru", 4.45, 9.54, 7.86], ["Ru", 11.81, 3.95, 6.34], ["Ru", 6.02, 5.91, 4.7], ["Ru", 4.21, 1.24, 2.03], ["Ru", 5.56, 4.57, 9.32], ["Ru", 11.98, 6.53, 8.42], ["Ru", 0.44, 0.17, 2.5], ["Ru", 1.03, 9.87, 0.98], ["Ru", 8.98, 3.96, 5.72], ["Ru", 11.41, 11.08, 8.37], ["Ru", 2.8, 10.34, 5.96], ["W", 4.97, 1.17, 4.47], ["W", 10.87, 1.67, 9.51], ["W", 2.59, 4.57, 1.55], ["W", 3.79, 8.07, 5.38], ["W", 3.0, 4.17, 8.42], ["W", 10.92, 4.67, 10.59], ["W", 5.0, 11.45, 12.15], ["W", 9.65, 10.02, 10.19], ["W", 4.54, 6.67, 1.56], ["W", 3.68, 11.25, 9.85], ["W", 7.1, 5.22, 7.0], ["W", 3.63, 2.69, 12.02], ["W", 10.44, 11.16, 3.66], ["W", 8.48, 5.4, 12.15], ["W", 4.47, 0.01, 7.3], ["W", 0.25, 6.29, 5.73], ["W", 7.79, 11.47, 3.83], ["W", 8.94, 1.96, 3.98], ["W", 2.19, 2.27, 3.24], ["W", 7.18, 0.85, 6.37], ["W", 2.5, 1.36, 6.06], ["W", 8.37, 8.35, 0.06], ["W", 7.99, 8.22, 8.34], ["W", 1.21, 9.19, 4.15], ["W", 12.1, 8.82, 9.48], ["W", 7.48, 11.03, 1.12], ["W", 6.44, 2.17, 11.37], ["W", 4.93, 2.93, 6.89], ["W", 9.91, 7.28, 10.17], ["W", 2.65, 11.54, 3.55], ["W", 8.82, 0.57, 11.33], ["W", 2.49, 4.25, 5.67], ["W", 8.54, 6.81, 4.34], ["W", 9.74, 6.28, 6.9], ["W", 11.12, 2.82, 2.27], ["W", 11.69, 12.07, 11.84], ["W", 0.32, 11.4, 5.54], ["W", 2.44, 6.55, 3.61], ["W", 12.02, 5.18, 1.03], ["W", 11.7, 1.93, 4.84], ["W", 1.74, 6.99, 0.73], ["W", 3.4, 8.93, 11.6], ["W", 5.98, 8.6, 3.63], ["W", 1.76, 11.32, 8.04], ["W", 9.83, 3.77, 8.14], ["W", 7.99, 5.49, 9.48], ["W", 4.41, 4.17, 3.46], ["W", 11.12, 8.98, 2.25], ["W", 7.17, 6.89, 1.93], ["W", 4.43, 7.14, 9.33], ["W", 1.66, 1.4, 10.14], ["W", 6.48, 12.14, 9.57], ["W", 10.82, 8.79, 5.06], ["W", 7.75, 4.52, 3.06], ["W", 6.21, 9.28, 10.38], ["W", 1.58, 4.43, 11.0], ["W", 10.39, 4.83, 3.95], ["W", 2.33, 12.12, 0.39], ["W", 3.36, 9.26, 2.1], ["W", 4.46, 1.92, 9.48], ["W", 8.19, 9.12, 5.53], ["W", 7.42, 2.64, 8.49], ["W", 8.55, 2.93, 1.09]]}, "run_times": ["melting and quenching, on the learned potential PET-MAD-XS, 3 runs (140 atoms): 1,309 to 1,585 s each on 4 vCPUs (AMD EPYC).", "relaxations with the learned potential PET-MAD, and not DFT, 3 runs (140 atoms): 28 to 42 s each on 4 vCPUs (AMD EPYC).", "PBEsol relaxation, in VASP, 4 runs (140 atoms): 1,669 to 3,417 s each on 32 vCPUs (AMD EPYC, Intel Xeon).", "r²SCAN single point with optical matrix elements, in VASP, 3 runs (140 atoms): 811 to 1,168 s each on 32 vCPUs (AMD EPYC, Intel Xeon).", "PBEsol single point with optical matrix elements, in VASP, 3 runs (140 atoms): 622 to 950 s each on 32 vCPUs (AMD EPYC, Intel Xeon).", "LDA single point with optical matrix elements, in VASP, 3 runs (140 atoms): 637 to 1,104 s each on 32 vCPUs (AMD EPYC, Intel Xeon)."]}